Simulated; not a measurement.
{"formula": "CeAgTeSe", "space_group": "R-3m", "property": "refractive index and optical absorption", "method": {"name": "r²SCAN+rVV10 by independent particles, moved to HSE06's gap, without excitons, local fields, phonons or spin–orbit coupling", "program": "dft", "known_error": "We have no test on magnets, and in our tests on 54 other crystals with direct gaps over 1.2 eV, it missed the refractive index measured below the gap by 3% on average."}, "notes": ["Spin–orbit coupling, which is left out, splits a partly filled f shell, and may change the gap and this spectrum markedly.", "The onsets share the error of HSE06's gap. We have no test on such magnets, and in our tests on 44 magnetic insulators of 3d metals HSE06 missed the measured gap by 0.7 eV on average.", "The remaining notes are on the crystal's structure and ground state.", "r²SCAN leaves the 4f electron of trivalent Ce at the Fermi level, which can make an insulator a metal. A partly filled 4f shell has several states in r²SCAN, and a calculation can end in one that is up to 0.1 eV per atom above the lowest.", "r²SCAN+rVV10 can choose the wrong magnetic order, or give one to a crystal that really has none."], "caution": "Some of these results are doubtful; see the notes after them.", "structure": {"cell": {"a": 4.735, "c": 35.374}, "sites": [["Ag", "6c", 0, 0, 0.1938], ["Ce", "6c", 0, 0, 0.3897], ["Te", "6c", 0, 0, 0.1128], ["Se", "6c", 0, 0, 0.303]], "relaxed_in": "r²SCAN+rVV10", "starting_structure": "a calculated one from the Alexandria database"}, "values": {"refractive_index_at_long_wavelengths": 2.66, "electronic_permittivity": 7.09, "refractive_index_at_589_nm": 2.87, "refractive_index_at_589_nm_by_polarisation": {"across c": 2.88, "along c": 2.85}, "birefringence_at_long_wavelengths": 0.026, "birefringence_at_589_nm": 0.031, "abbe_number": null, "onset_of_direct_absorption_at_1_per_μm_eV": 2.43, "onset_above_band_gap_eV": 0.21, "onset_of_direct_absorption_at_10_per_μm_eV": 3.36, "direct_absorption_at_589_nm_per_μm": 0, "efficiency_of_an_ideal_solar_cell_0.5_μm_thick_by_direct_absorption_percent": 9.3}, "ground_state": {"method": "r²SCAN+rVV10", "program": "dft", "energy_above_hull_meV_per_atom": 46, "magnetic_order": "antiferromagnetic", "kind_of_order_is_decided_in_this_method": false}, "notes_on_the_results": {"notes": ["Every transition is moved up by 1.56 eV, which makes the least direct gap 2.42 eV, as in HSE06. The band gap in HSE06 is 2.23 eV, and without phonons nothing is absorbed between the two.", "The transition across r²SCAN+rVV10's least direct gap is forbidden or nearly so: its Kane energy 2|p|²/m is under 0.01 eV. The first transition at that point whose mean Kane energy is 1 eV or more lies 1.76 eV higher.", "The polarisations' onsets lie close together: their spread, from where one reaches 1 per μm to where all do, is 0.02 eV.", "Up to 9 eV, the mean ε₂, smoothed by 0.1 eV, has peaks of 0.60 at 2.6 eV, 11 at 5.0 eV and 11 at 6.8 eV.", "The mean index rises by 0.1654 from 656 to 486 nm, for an Abbe number of 11.3, which doesn't count, since the crystal absorbs at or near those wavelengths.", "Sunlight (AM1.5G) offers 10.2 mA/cm² above the band gap of 2.23 eV, of which a film 500 nm thick on a mirror, with no reflection at its front, absorbs 5.3 by direct transitions. With only the radiative loss of a perfect absorber with that gap, a film's efficiency would be 9.3%. That is as uncertain as the absorption near the edge.", "The shift exceeds the gap that it corrects, so the strength of the absorption near the edge is uncertain. Where that absorption is strong, the index is uncertain too, even at long wavelengths. In a magnet one shift for all transitions is crude, and those within an ion's own shell, which colour many such crystals, are missing. If p, d or f levels of Te form a band edge, spin–orbit coupling mixes them, which can brighten a weak or forbidden transition, though not one that parity forbids. r²SCAN+rVV10 misplaces the f levels of Ce, so the transitions from or to them are unreliable.", "The order of its spins splits polarisations that the given structure makes alike, so the spread of the onsets is unsure, and the birefringence may owe something to that order.", "The remaining notes are on the crystal's structure and ground state.", "The magnetic order is undecided, since the lowest states are too close to rank with confidence.", "Beside the open 4f shell of trivalent Ce, the gap in r²SCAN+rVV10 usually opens at the 4f levels, and one of this size was typically a third of HSE06's in our tests."]}, "run_times": {"this_property": ["HSE06 single point with band energies, with its SCF unconverged, 2 runs (16 atoms, 18 k-points, bands at 9 k-points, spin-polarised): 2.6 to 5.8 min each on 16 vCPUs.", "PBEsol+U single point, 2 runs (16 atoms, 9 k-points, spin-polarised): 30 s to 8.8 min each on 4 vCPUs (Intel Xeon).", "PBEsol+U search for the lowest filling of the orbitals (16 atoms, 9 k-points, spin-polarised, light settings): 7.5 min on 4 vCPUs (Intel Xeon).", "HSE06 single point with band energies (16 atoms, 18 k-points, bands at 9 k-points, spin-polarised): 9.2 min on 16 vCPUs (Intel Xeon).", "r²SCAN+rVV10 single point with independent-particle optics, 2 runs (16 atoms, 84 k-points, spin-polarised): 18 min (1 k-point for the optics, 74 empty bands) and 73 min (129 empty bands, k·p interpolation between the k-points) on 16 vCPUs (Intel Xeon).", "Together these used 30 vCPU-hours."]}}